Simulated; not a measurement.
{"formula": "Sc4Ir2CuZn", "space_group": "R-3m", "property": "Bader charges", "method": {"name": "r²SCAN, with Bader's analysis of the density", "program": "our DFT code", "known_error": "In our tests on over 100 crystals, our DFT code's and VASP's mean charges of an element differed by 0.01 e in the median, and by about 0.3 e at most, in perchlorates, where our DFT code's match a calculation with all the electrons."}, "notes": ["A Bader charge is not an oxidation state: in a salt it's usually smaller, and in an alloy it also counts how the atoms share the space.", "Our own script averages the atoms' charges, and gives any maximum of the density on a bond between two like atoms of a non-metal or metalloid to those atoms.", "Electrons between the atoms, as in an electride, count as an atom's unless the density has a maximum there.", "The values leave out spin–orbit coupling."], "structure": {"cell": {"a": 4.585, "c": 22.451}, "sites": [["Sc", "6c", 0, 0, 0.1234], ["Sc", "6c", 0, 0, 0.3735], ["Ir", "6c", 0, 0, 0.2494], ["Cu", "3a", 0, 0, 0], ["Zn", "3b", 0, 0, 0.5]], "relaxed_in": "r²SCAN", "starting_structure": "a calculated one from the Alexandria database"}, "values": {"mean_charges_e": {"Sc": 1.57, "Ir": -2.37, "Cu": -0.87, "Zn": -0.68}, "mean_basin_volumes_Å3": {"Sc": 10.5, "Ir": 28.9, "Cu": 18.1, "Zn": 18.4}}, "ground_state": {"method": "r²SCAN", "program": "our DFT code", "energy_above_hull_meV_per_atom": 7, "magnetic_order": "none"}, "run_times": {"this_property": ["Our DFT code, r²SCAN single point with Bader charges (8 atoms, 864 k-points): 25 s on 4 vCPUs (AMD EPYC)."]}}